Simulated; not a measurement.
{"formula": "Ag3NbSe2S2", "space_group": "Cmm2", "property": "piezoelectric response", "method": {"name": "r²SCAN+rVV10, from the Berry phases and stresses of strained cells, the Born charges and the vibrations at Γ, at 0 K, with the response to a field in r²SCAN", "program": "dft", "known_error": "In our tests of r²SCAN on three crystals like wurtzite, d₃₃ was 2 to 20% from the measured one, and a soft crystal's coefficients, or those whose electrons' and atoms' parts largely cancel, can be much further off."}, "notes": ["The coefficients are the independent ones of one domain, in Voigt's notation, with x along a and y in the plane of a and b. e is for a held strain, and d for a free crystal. Both change sign in the inverted crystal.", "The remaining notes are on the crystal's structure and ground state.", "r²SCAN+rVV10 puts Cu's and Ag's filled d levels too high, so such a compound's gap is typically 0.6 to 1.1 eV too narrow, and can close."], "caution": "Some of these results are doubtful; see the notes after them.", "structure": {"cell": {"a": 8.347, "b": 8.773, "c": 6.051}, "sites": [["Ag", "2a", 0, 0, 0], ["Ag", "4c", 0.25, 0.25, 0.4981], ["Nb", "2a", 0, 0, 0.4995], ["Se", "4d", 0.2452, 0, 0.7348], ["S", "4e", 0, 0.2163, 0.2748]], "relaxed_in": "r²SCAN+rVV10", "starting_structure": "a calculated one from the Open Quantum Materials Database"}, "values": {"largest_longitudinal_e_C_per_m2": 0.06, "largest_longitudinal_d_pC_per_N": 4.5, "largest_shear_d_pC_per_N": 8.5, "size_of_hydrostatic_d_pC_per_N": 0.1, "largest_longitudinal_g_mV_m_per_N": 90.4, "largest_thickness_coupling_k2_percent": 0.2, "largest_shear_thickness_coupling_k2_percent": 0.9, "largest_clamped_film_e31f_C_per_m2": 0.09, "largest_harvesting_figure_GPa": 0.14, "e_C_per_m2": {"e15": 0.04, "e24": -0.05, "e31": 0.04, "e32": -0.05, "e33": -0.01}, "d_pC_per_N": {"d15": 7.1, "d24": -8.5, "d31": 3.2, "d32": -3.3, "d33": 0.0}, "elastic_constants_GPa": {"C11": 38.7, "C12": 26.8, "C13": 10.3, "C22": 42.5, "C23": 11.4, "C33": 55.5, "C44": 6.4, "C55": 5.9, "C66": 22.3}}, "ground_state": {"method": "r²SCAN+rVV10", "program": "dft", "energy_above_hull_meV_per_atom": 60, "magnetic_order": "none"}, "notes_on_the_results": {"notes": ["The longitudinal e is largest in size along (x, y, z) = (0.00, 0.81, 0.59), at −0.06 C/m². Of that, +0.07 comes from the electrons with the atoms held, and −0.13 from the atoms' shifts, to which the vibration at 385 cm⁻¹ (65% S and 33% Nb, by kinetic energy) gives −0.14.", "A plate's most nearly longitudinal thickness vibration has a coupling k² of up to 0.2%, with the plate's normal along (x, y, z) = (0.00, 0.80, 0.60). Along it, the static permittivity with the cell held is 5.6, and the stiffness against stretching is 36 GPa. A shear thickness vibration's k² is up to 0.9%, with the normal along b. Its motion is along (x, y, z) = (0.00, 0.00, 1.00), with an e of 0.05 C/m² in size and a stiffness at zero field of 6.4 GPa. The static permittivity along that normal is 5.7.", "In a film that its substrate holds in the plane, the transverse coefficient e₃₁,f, which is the charge on its faces for a stretch in the plane, is up to 0.09 C/m² in size, with the film's normal along (x, y, z) = (0.21, 0.91, 0.36). With that normal, e₃₁,f is +0.09 C/m² for a stretch along (x, y, z) = (0.29, −0.41, 0.87), against +0.03 for one across that. Of the +0.09, −0.09 comes from the electrons with the atoms held, and +0.18 from the atoms' shifts, to which the vibration at 385 cm⁻¹ (65% S and 33% Nb, by kinetic energy) gives +0.27. The harvesting figure e₃₁,f²/ε is up to 0.14 GPa, with the normal along (x, y, z) = (0.22, 0.91, 0.36), where the film's relative permittivity is 5.7.", "In size, the largest longitudinal d is 4.5 pC/N, along (x, y, z) = (0.00, 0.82, 0.58). The largest voltage coefficient g of a plate with electrodes on its faces, which is d over the free crystal's permittivity, both along its normal, is 90.4 mV m/N, along (x, y, z) = (0.00, 0.81, 0.58). The largest shear coefficient of any cut is 8.5 pC/N in size, with the field along b, and the shear in a plane that contains the field. The hydrostatic coefficient, which is the polarisation that an equal pressure on all sides gives, is 0.1 pC/N in size. For a field along the polar axis, in whichever sense gives the larger result, the least of the three principal strain coefficients is −3.2 pC/N.", "No total e here reaches 0.1 C/m², and two programs' values can differ by 0.02 C/m², so e and the figures that follow from it are rough."]}, "run_times": {"this_property": ["r²SCAN+rVV10 finite-difference Γ-point phonons with their ground state (8 atoms, 105 k-points): 76 s on 16 vCPUs (AMD EPYC).", "r²SCAN DFPT permittivity and Born charges with their ground state (8 atoms, 105 k-points, further k-points of its own for the field's response): 22 s on 16 vCPUs (AMD EPYC).", "r²SCAN+rVV10 single point with Berry-phase polarisation, 7 runs (8 atoms, 4×4×4 k-mesh): 14 to 17 s each on 4 vCPUs (AMD EPYC), summing to 1.9 min.", "Together these used 34 vCPU-minutes."]}}